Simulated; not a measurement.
{"formula": "TeSeO4", "space_group": "Cc", "property": "point defect", "of": {"defect": "Al on Te's site"}, "method": {"name": "HSE06 supercell at one k-point, with the atoms held where r²SCAN left them after a search in PBEsol, and corrected for its size", "program": "VASP 6.6.1, with our DFT code for the band gap and the permittivities, and pydefect 0.10.1 for the correction", "known_error": "Only two deep acceptors' levels were checked, which were 0.06 and 0.13 eV deeper than measured."}, "notes": ["Only the nearest neighbours are listed, so longer bonds may be left out.", "The remaining notes are on the crystal's structure and ground state.", "The gap in r²SCAN is typically 20 to 30% too narrow, by our tests.", "With spin–orbit coupling a gap in r²SCAN is usually too narrow, so it needn't be nearer the real one than the gap without."], "caution": "Some of these results are doubtful; see the notes after them.", "structure": {"cell": {"a": 8.078, "b": 12.558, "c": 4.462, "beta": 123.4}, "sites": [["Te", "4a", 0, 0.1107, 0], ["Se", "4a", 0.0014, 0.3777, 0.2583], ["O", "4a", 0.1881, 0.3902, 0.1809], ["O", "4a", 0.3146, 0.1068, 0.3123], ["O", "4a", 0.498, 0.4528, 0.885], ["O", "4a", 0.4988, 0.2544, 0.8238]], "relaxed_in": "r²SCAN", "starting_structure": "a measured one from the Crystallography Open Database"}, "values": {"host_band_gap_eV": 4.19, "stable_charges": null, "transition_levels": [{"charges": "0/-1", "above_valence_band_eV": null, "below_conduction_band_eV": null}, {"charges": "-1/-3", "above_valence_band_eV": 2.88, "below_conduction_band_eV": 1.31}]}, "ground_state": {"method": "r²SCAN", "program": "our DFT code", "energy_above_hull_meV_per_atom": 0, "magnetic_order": "none"}, "notes_on_the_results": {"notes": ["Charges from −1 to −3 were calculated, in a supercell of 60 atoms whose images lie 9.8 Å apart. There, at one mean-value k-point, away from Γ, VASP relaxed eight defect structures with PBEsol, and then, with r²SCAN, the best at each charge that the defect held. A relaxation stops, often at its first step in the second functional, once it is predicted to gain under 4 meV more in the first or 8 meV in the second, and that gain is counted. One that runs out of steps may have up to 50 meV left. The size correction (after Kumagai and Oba) uses a static permittivity taken as 7 to 165 by axis. In our DFT code's perturbation theory with r²SCAN a polar vibration is too near zero in frequency to fix the permittivity, and that vibration is taken as real and very soft. Of two sites it is on the one that is lowest at a charge of −3, by 0.30 eV in PBEsol. Its other charges were started only there, and on another site its levels may differ.", "VASP then ran HSE06 on three of the defect's structures and on the perfect cell, with the atoms held. Those are the states that were stable in r²SCAN or might become so, and the hybrid hasn't tested any other charge. The valence-band top is the perfect cell's highest level, moved by r²SCAN's step from its k-point to the true top, and the gap of 4.2 eV is HSE06's by our DFT code. These values leave out spin–orbit coupling, which narrows the ground state's gap by 0.13 eV.", "The study in r²SCAN has these doubts. No charge more positive than −1 was calculated. The defect may rearrange again to take more carriers, so which of those are stable isn't known. The hybrid ran only on its structures, so a level beside a charge of 0 isn't settled here either.", "As the Fermi level rises through the gap, the defect's charge seems to go from 0 to −1, then −3. (0/−1) isn't settled: at a charge of 0, its hole might trap itself in so polar a crystal, and no distortion that would trap it was calculated. (−1/−3) lies 2.88 eV above the valence-band top and 1.31 eV below the conduction-band bottom. It takes more than one electron at once (negative U), and there the charge −2 lies 0.33 eV higher. It isn't known whether the defect can turn positive.", "Counting from the valence-band top, the study from r²SCAN's energies, in the same gap, has (0/−1) not settled; (−1/−3) at 2.73 eV. Not all of that study's levels are settled.", "At a charge of −3, it has 5 O at 1.78 to 1.92 Å, where Te had 5 O at 1.90 to 2.23 Å, and lies 0.3 Å off the site, and one Se atom has moved 0.9 Å off its site. At a charge of −1, it has 5 O at 1.77 to 1.91 Å, where Te had 5 O at 1.90 to 2.23 Å, and lies 0.3 Å off the site.", "HSE06 often makes so wide a gap too narrow, by a few tenths of an eV or, in the widest, by over 2 eV, so levels may lie further from one edge or both than is given, and one just inside the true gap may be missed.", "The remaining notes are on the crystal's structure and ground state.", "The crystal's structure is within 0.1 Å of space group Ima2.", "The crystal's relaxation began in space group P1 with 12 atoms in the primitive cell, and ended within 0.03 Å of the higher symmetry of space group Cc."]}, "run_times": {"this_property": ["Our DFT code, r²SCAN single point (12 atoms, 45 k-points): 9 s on 4 vCPUs (AMD EPYC).", "Our DFT code, r²SCAN single point (12 atoms, 210 k-points): 10 s on 16 vCPUs (AMD EPYC).", "Our DFT code, HSE06 single point with band energies (12 atoms, 45 k-points, bands at 6 k-points): 77 s on 16 vCPUs (AMD EPYC).", "Our DFT code, r²SCAN single point with band energies (12 atoms, 112 k-points, bands at 4 k-points): 23 s on 4 vCPUs (AMD EPYC).", "Our DFT code, r²SCAN DFPT Γ-point phonons, permittivity and Born charges with their ground state (12 atoms, 45 k-points, 256-point k-mesh for the density and further k-points of its own for the field's response): 62 s on 16 vCPUs (AMD EPYC).", "Our DFT code, r²SCAN DFPT Γ-point phonons with their ground state (12 atoms, 200 k-points): 77 s on 16 vCPUs (AMD EPYC).", "pydefect, finite-size charge corrections, 14 runs: 2 to 3 s each on 4 vCPUs (AMD EPYC), summing to 39 s.", "Its runs, timed or not, include those on the perfect crystal, and the semilocal search for the defect's structures."]}}